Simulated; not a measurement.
{"formula": "AgMoF6", "space_group": "P-1", "property": "surface energy and band edges", "of": {"face": "(1 0 -1)", "termination": "F, with F at 1.03 Å and F at 1.11 Å beneath it as cut"}, "method": {"name": "r²SCAN+U (U = 2.7 eV on Mo) on a slab", "program": "dft"}, "notes": ["The cut breaks 6.3 Ag–F (2.38 Å) bonds per nm², for the two new faces together.", "In the slab, the orbitals that have a U started from the crystal's own filling. The free atoms were slightly shaken. The outer ions' other fillings weren't searched, and one may lie lower.", "The slab is bare and stoichiometric. A learned potential (PET-OMat) chose its cut and starting positions, from which r²SCAN+U relaxed it.", "The remaining notes are on the crystal's structure and ground state.", "The gap in r²SCAN+U may be too narrow, but a U on Mo or W can also open a gap in a crystal that is really a metal.", "r²SCAN+U can choose the wrong magnetic order, or give one to a crystal that really has none.", "A U can give moments to a compound with one d electron that really has none, as it does the metal SrVO₃, and VO₂, whose ions really pair."], "caution": "Some of these results are doubtful; see the notes after them.", "structure": {"cell": {"a": 5.108, "b": 5.257, "c": 6.091, "alpha": 116.05, "beta": 90.23, "gamma": 118.69}, "sites": [["Ag", "1a", 0, 0, 0], ["Mo", "1f", 0.5, 0, 0.5], ["F", "2i", 0.122, 0.8403, 0.2884], ["F", "2i", 0.287, 0.8503, 0.7178], ["F", "2i", 0.4366, 0.5746, 0.2909]], "relaxed_in": "r²SCAN+U (U = 2.7 eV on Mo)", "starting_structure": "a guess, made by putting other elements into another crystal's structure, and relaxing or resizing it with learned potentials", "slab": {"atoms": 24, "thickness_A": 11.7, "surface_cell": {"a": 5.26, "b": 6.06, "gamma": 88.8}}}, "values": {"surface_energy_J_per_m2": null, "ionisation_energy_eV": null, "electron_affinity_eV": null}, "ground_state": {"method": "r²SCAN+U", "program": "dft", "energy_above_hull_meV_per_atom": 0, "magnetic_order": "ferromagnetic", "kind_of_order_is_decided_in_this_method": false}, "notes_on_the_results": {"notes": ["The slab, or the cell that it's set against, may not have kept the crystal's state of spins and orbitals. So its figures are unreliable, and none is given as a value.", "The remaining notes are on the crystal's structure and ground state.", "The magnetic order is undecided, since the lowest states are too close to rank with confidence.", "The gap depends on the order: in r²SCAN+U and on the same k-points, another state, with opposed spins and no net moment, has a gap that is 0.24 eV wider."], "on_the_method": {"known_error": "None applies, since it gives no value."}}, "run_times": {"this_property": ["The learned potential PET-OMat, first guess at the structure, which DFT may not use (8 atoms): 9 s on 4 vCPUs (Intel Xeon).", "The learned potential PET-OMat, screening and relaxations of candidate slabs, 3 runs (at most 96 atoms): from 56 s (1 face) to 5.3 min (17 faces) on 16 vCPUs (AMD EPYC), summing to 7.4 min.", "r²SCAN+U relaxation in a fixed cell, 8 runs (spin-polarised): from 16 s (8 atoms, 112 k-points, 6 steps) to 2.4 min (24 atoms, 12 k-points, cell with vacuum, 18 steps) on 16 vCPUs (AMD EPYC), summing to 10 min.", "r²SCAN+U single point, 5 runs (spin-polarised): from 20 s (8 atoms, 112 k-points) to 64 s (24 atoms, 6 k-points, cell with vacuum) on 4 vCPUs, summing to 3.0 min.", "r²SCAN+U single point, 5 runs (16 k-points, spin-polarised, cell with vacuum): from 22 s (24 atoms) to 62 s (40 atoms) on 16 vCPUs (AMD EPYC), summing to 3.1 min.", "r²SCAN+U single point with band energies, 2 runs (40 atoms, 16 k-points, bands at 29 k-points, spin-polarised, cell with vacuum): 1.9 to 2.0 min each on 16 vCPUs (AMD EPYC).", "r²SCAN+U single point with band energies (8 atoms, 60 k-points, bands at 1 k-point, spin-polarised): 24 s on 4 vCPUs (Intel Xeon).", "HSE06 single point with band energies (8 atoms, 60 k-points, bands at 5 k-points, spin-polarised): 26 s on 16 vCPUs (AMD EPYC).", "HSE06 single point, 2 runs (24 atoms, 6 k-points, spin-polarised, cell with vacuum): 8.0 to 11 min each on 16 vCPUs (AMD EPYC).", "Together these used 12 vCPU-hours.", "These runs were for 3 cuts of its faces together."]}}